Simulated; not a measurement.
{"formula": "ErFeO3", "space_group": "Pnma", "property": "relaxed structure and ground state", "method": {"name": "PBE+U (U = 3.5 eV on Fe)", "program": "our DFT code", "in_general": "The crystal is relaxed with density functional theory in our DFT code, a plane-wave PAW code, using PBE+U, with spin. That is PBE, a GGA functional, with Dudarev's U of 2.4 eV on V, 2.8 eV on Cr, 3.9 eV on Mn, 3.5 eV on Fe, 3.32 eV on Co, 6.2 eV on Ni, 4.38 eV on Mo and 6.2 eV on W. DFT starts from a learned potential's guess (PET-MAD or PET-OMat) where that lies near the starting structure, and from the starting structure too where the guess goes far. A few collinear magnetic orders are tried wherever a moment survives, and the relaxation keeps the starting symmetry unless such an order, or an order of the orbitals, lowers it. All this is at 0 K, for perfectly ordered crystals, without zero-point energy, spin–orbit coupling or long-range dispersion forces. Each U acts on the metal's d orbitals, made orthogonal to its neighbours' orbitals. The values are those that Wang et al. use (2021, Sci. Rep. 11, 15496), but we refitted V's, Cr's and Fe's to measured enthalpies, since theirs act on other orbitals and are too strong on these. With a U the d electrons can settle in several states, so our DFT code searches for the lowest within the cell. Where its orbitals have less symmetry than the crystal, the atoms are free to follow.", "caveats": ["Holding 4f in the core leaves false steps in formation energy. Beyond La's own error against measurement, our sesquioxides in plain PBE are bound too weakly by 0.5 eV for each Pr, 0.3 for Nd and 0.2 for Sm or Lu, while Gd to Tm lie within 0.1.", "The steps are smaller in halides and alloys. The energy above competing phases mostly cancels these steps. A frozen 4f shell overstates the lanthanides' contraction. In our r²SCAN tests against measured cells, insulators' volumes were typically 2% too large with Pr or Nd and 1 to 2% too small with Dy to Tm, against 0.5% too large with Y, La or Lu.", "The reference energies of O₂, F₂, Cl₂ and each metal with a U, and most values of U, were fitted to measured formation enthalpies, which may have included this crystal's.", "Our PAW files hold the 4f electrons of Er in the core, as those of a trivalent ion, so its 4f moments and levels are left out unless a method treats that shell by name."]}, "notes": ["Er is calculated as trivalent, with its 4f electrons held in the core, so their moment and levels are left out. Its PAW file is pslibrary's, regenerated by Quantum ESPRESSO 7.5's atomic code with an added f projector that was set by agreement with VASP."], "values": {"volume_Å3_per_atom": 11.39, "density_g_per_cm3": 7.9, "formation_energy_eV_per_atom": -2.803, "band_gap_eV": 2.12, "least_direct_gap_eV": 2.12, "magnetic_order_without_4f_moments": "antiferromagnetic", "net_spin_moment_without_4f_moments_μB_per_formula_unit": 0.0, "largest_atomic_spin_moment_without_4f_moments_μB": 3.83}, "structure": {"cell": {"a": 5.621, "b": 7.682, "c": 5.277}, "sites": [["Er", "4c", 0.0711, 0.25, 0.4782], ["Fe", "4a", 0, 0, 0], ["O", "4c", 0.4535, 0.25, 0.6217], ["O", "8d", 0.1942, 0.5624, 0.6916]], "relaxed_in": "PBE+U (U = 3.5 eV on Fe)", "starting_structure": "a measured one from the Crystallography Open Database", "before_relaxation": {"space_group": "Pnma", "cell": {"a": 5.582, "b": 7.591, "c": 5.263}, "sites": [["Er", "4c", 0.0691, 0.25, 0.4815], ["Fe", "4a", 0, 0, 0], ["O", "4c", 0.4594, 0.25, 0.6137], ["O", "8d", 0.1941, 0.5573, 0.691]]}}, "measured": ["Measured at an unlisted temperature: a = 5.582 Å, b = 7.591 Å and c = 5.263 Å (Marezio et al., Acta Crystallographica B 26, 2008, 1970; COD 2107087). The relaxed volume is 2.2% larger. In the measured cell, the relaxed fractional coordinates put every atom within 0.06 Å of its measured place."], "notes_on_the_results": {"notes": ["Relaxed ErFeO₃: space group Pnma, 20 atoms in the primitive cell, 11.39 Å³ per atom, 7.90 g/cm³", "Neighbours: Er has 8 O at 2.21 to 2.74 Å [1 more O at 3.23 Å]. Fe has 6 O (2 at 2.02, 2 at 2.04 and 2 at 2.05 Å) [FeO₆ octahedron]. O1 has 2 Fe at 2.04 Å and 2 Er at 2.21 and 2.28 Å. O2 has 2 Fe at 2.02 and 2.05 Å (143° apart) and 3 Er (1 at 2.26, 1 at 2.47 and 1 at 2.74 Å). The shortest Er–Fe distance is 3.08 Å, Er–Er 3.70 Å and Fe–Fe 3.84 Å.", "Formation energy: −2.803 eV per atom, from hcp Er (space group P6_3/mmc), Fe's fitted energy and O₂'s fitted energy.", "Holding 4f in the core leaves false steps in formation energy. Beyond La's own error against measurement, our sesquioxides in plain PBE are bound too weakly by 0.5 eV for each Pr, 0.3 for Nd and 0.2 for Sm or Lu, while Gd to Tm lie within 0.1. The steps are smaller in halides and alloys. The energy above competing phases mostly cancels these steps. A frozen 4f shell overstates the lanthanides' contraction. In our r²SCAN tests against measured cells, insulators' volumes were typically 2% too large with Pr or Nd and 1 to 2% too small with Dy to Tm, against 0.5% too large with Y, La or Lu.", "Magnetism: antiferromagnetic, with no net moment. Spins are opposed in all of the Fe–Fe pairs at 3.85 Å and in none at 5.28 Å. The spins form alternating (110) layers, 2.3 Å apart. The pairs that O bridges at over 140° are Fe–O–Fe at 3.85 Å (140 to 143°), all opposed. The moments within atomic spheres, whose radii are about 0.4 of each atom's shortest bond and so grow with it, are Fe ±3.83 μB. Er's 4f moment is left out, since its 4f electrons are held in the core.", "This is the lowest state found from 18 collinear starts. On the structure relaxed from parallel spins, rougher runs with fewer k-points give the states these energies in meV per Fe, by the share of Fe–Fe pairs that are opposed: this order (all at 3.86 Å, none at 5.30 Å and none at 5.46 Å), −229; 5/6 at 3.86 Å, none at 5.30 Å and half at 5.46 Å, −200; 2/3 at 3.86 Å, none at 5.30 Å and all at 5.46 Å, −169; 2/3 at 3.86 Å, none at 5.30 Å and half at 5.46 Å, −159; parallel, 0. With each relaxed and with the full k-points, this state lies 236 meV per Fe below parallel spins. The list leaves out further states, from −158 up.", "Occupations of the d shells' natural orbitals, out of 1 for each spin, with U = 3.5 eV on Fe: Fe, majority 1.00 × 3, 0.99, 0.98 and minority 0.31, 0.29, 0.11, 0.10, 0.09.", "Band gap (PBE+U): 2.12 eV, direct, at the zone-boundary point k = (0, 0.5, 0.5). Here k is in the reciprocal axes of the conventional cell."]}, "run_times": {"this_calculation": ["The learned potential PET-OMat, first guess at the structure, which DFT may not use (20 atoms): 5 s on 4 vCPUs (AMD EPYC).", "Our DFT code, PBE+U single point, 18 runs: from 10 s (20 atoms, 72 k-points, light settings) to 3.4 min (20 atoms, 54 k-points, spin-polarised) on 4 vCPUs, summing to 14 min.", "Our DFT code, PBE+U single point, 7 runs (spin-polarised): from 10 s (20 atoms, 72 k-points, light settings) to 32 s (20 atoms, 180 k-points) on 16 vCPUs, summing to 1.9 min.", "Our DFT code, PBE+U relaxation, 3 runs (20 atoms, spin-polarised): from 28 s (36 k-points, 6 steps) to 1.8 min (54 k-points, 14 steps) on 16 vCPUs (AMD EPYC), summing to 2.9 min.", "Our DFT code, PBE+U search for the lowest filling of the orbitals (20 atoms, 18 k-points, spin-polarised, light settings): 26 s on 4 vCPUs (AMD EPYC).", "Our DFT code, PBE+U single point with band energies, 2 runs (20 atoms, 180 k-points, spin-polarised): 21 s (bands at 101 k-points) and 22 s (bands at 5 k-points) on 16 vCPUs.", "Together these used 2.4 vCPU-hours."]}}